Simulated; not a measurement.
{"formula": "C7H14ClNS2Sn", "space_group": "P-1", "property": "band gap under pressure", "method": {"name": "r²SCAN+rVV10, from cells of slightly less and more volume with the shape and atoms relaxed, at 0 K", "program": "dft", "known_error": "In our tests of r²SCAN on nine mostly stiff crystals without moments, the gap's dE/d ln V was on average 1.0 eV from the measured one and its dE/dP 7 meV per GPa, though a soft crystal's error per GPa can be many times that."}, "notes": ["Its molecules, chains or layers are only weakly bound to one another, so the modulus, and any slope per GPa, is rough.", "The slopes leave out spin–orbit coupling, which can change them.", "The remaining notes are on the crystal's structure and ground state.", "In a crystal of molecules, the gap in r²SCAN+rVV10 was typically 35 to 45% narrower than by G₀W₀ in our tests."], "caution": "Some of these results are doubtful; see the notes after them.", "values": {"gap_slope_with_pressure_meV_per_GPa": -89.9, "gap_slope_with_log_volume_eV": 0.99, "least_direct_gap_slope_with_log_volume_eV": 0.99, "hydrostatic_bulk_modulus_GPa": 11.0}, "structure": {"cell": {"a": 6.241, "b": 9.772, "c": 10.087, "alpha": 83.88, "beta": 72.59, "gamma": 75.22}, "sites": [["N", "2i", 0.2517, 0.144, 0.1234], ["H", "2i", 0.0245, 0.9045, 0.9253], ["H", "2i", 0.1076, 0.0314, 0.6659], ["H", "2i", 0.0369, 0.5303, 0.8589], ["H", "2i", 0.077, 0.1231, 0.4616], ["H", "2i", 0.0873, 0.7466, 0.3138], ["H", "2i", 0.1788, 0.8458, 0.6835], ["H", "2i", 0.1266, 0.6179, 0.4504], ["H", "2i", 0.1845, 0.9458, 0.1099], ["H", "2i", 0.1417, 0.6023, 0.6869], ["H", "2i", 0.1358, 0.5643, 0.2845], ["H", "2i", 0.2305, 0.2774, 0.2791], ["H", "2i", 0.2401, 0.6387, 0.826], ["H", "2i", 0.2603, 0.9698, 0.3753], ["H", "2i", 0.4746, 0.1338, 0.247], ["Sn", "2i", 0.4611, 0.3784, 0.7341], ["C", "2i", 0.0357, 0.9394, 0.7044], ["C", "2i", 0.089, 0.0537, 0.1408], ["C", "2i", 0.1499, 0.0737, 0.3611], ["C", "2i", 0.1838, 0.5611, 0.7828], ["C", "2i", 0.1763, 0.6404, 0.339], ["C", "2i", 0.29, 0.165, 0.2561], ["C", "2i", 0.3393, 0.2099, 0.0064], ["S", "2i", 0.2947, 0.1736, 0.8528], ["S", "2i", 0.4946, 0.332, 0.0018], ["Cl", "2i", 0.4195, 0.3114, 0.5131]], "relaxed_in": "r²SCAN+rVV10", "starting_structure": "a measured one from the Crystallography Open Database"}, "ground_state": {"method": "r²SCAN+rVV10", "program": "dft", "energy_above_hull_meV_per_atom": 161, "band_gap_eV": 3.73, "band_gap_with_spin_orbit_eV": 3.73, "magnetic_order": "none"}, "notes_on_the_results": {"notes": ["With 2% less and more volume (steps of 0.02 in ln V), and the shape and atoms relaxed, the pressure changes by +0.24 and −0.20 GPa, which is a bulk modulus of 11.0 GPa. Each 1% of volume changes a by 0.45%, b by 0.35% and c by 0.20%, and the angles too.", "The r²SCAN+rVV10 gap changes by −20 meV when squeezed and by +19 meV when stretched, so dE/d ln V is 0.99 eV and dE/dP is −89.9 meV per GPa.", "The gap stays direct, so the least direct gap has nearly the same slope.", "A slope of under 1 eV in the volume is within the method's error, so even its sign is unsure.", "The remaining notes are on the crystal's structure and ground state.", "Its volume ends 8% smaller than in the measured structure from which it began. The calculation leaves out thermal and zero-point expansion."]}, "run_times": {"this_property": ["r²SCAN+rVV10 relaxation in a fixed cell, 9 runs (52 atoms, 84 k-points): from 26 s (5 steps) to 3.1 min (9 steps) on 16 vCPUs, summing to 12 min.", "r²SCAN+rVV10 single point with band energies, 3 runs (52 atoms, 18 k-points, bands at 38 k-points): 13 to 17 s each on 16 vCPUs (Intel Xeon), summing to 46 s.", "Together these used 3.5 vCPU-hours."]}}